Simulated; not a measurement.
{"formula": "Hf2RuSi2", "space_group": "C2/m", "property": "Bader charges", "method": {"name": "r²SCAN, with Bader's analysis of the density", "program": "our DFT code", "known_error": "In our tests on over 100 crystals, our DFT code's and VASP's mean charges of an element differed by 0.01 e in the median, and by about 0.3 e at most, in perchlorates, where our DFT code's match a calculation with all the electrons."}, "notes": ["Sites are numbered by element in the order of the structure's list, and are given only where an element's atoms differ by 0.05 e or more.", "A Bader charge is not an oxidation state: in a salt it's usually smaller, and in an alloy it also counts how the atoms share the space.", "Our own script averages the atoms' charges, and gives any maximum of the density on a bond between two like atoms of a non-metal or metalloid to those atoms.", "Electrons between the atoms, as in an electride, count as an atom's unless the density has a maximum there.", "The values leave out spin–orbit coupling."], "caution": "The crystal's structure or ground state is in some doubt; see the notes after the results.", "structure": {"cell": {"a": 9.917, "b": 3.994, "c": 9.423, "beta": 118.28}, "sites": [["Hf", "4i", 0.0059, 0, 0.1801], ["Hf", "4i", 0.1849, 0, 0.5987], ["Ru", "4i", 0.2757, 0, 0.1272], ["Si", "4i", 0.3597, 0, 0.9272], ["Si", "4i", 0.482, 0, 0.621]], "relaxed_in": "r²SCAN", "starting_structure": "a calculated one from the Alexandria database"}, "values": {"mean_charges_e": {"Hf": 1.51, "Ru": -1.44, "Si": -0.79}, "charges_of_unlike_sites_e": {"Hf1": 1.61, "Hf2": 1.41, "Si1": -0.19, "Si2": -1.38}, "mean_basin_volumes_Å3": {"Hf": 14.5, "Ru": 19.1, "Si": 17.0}}, "ground_state": {"method": "r²SCAN", "program": "our DFT code", "energy_above_hull_meV_per_atom": 30, "magnetic_order": "none"}, "notes_on_the_results": {"notes": ["The remaining notes are on the crystal's structure and ground state.", "Another structure of this formula, one from OQMD in space group P4/mbm, lies 15 meV per atom below the crystal."]}, "run_times": {"this_property": ["Our DFT code, r²SCAN single point with Bader charges (10 atoms, 540 k-points): 23 s on 16 vCPUs (Intel Xeon)."]}}